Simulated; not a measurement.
{"formula": "LaSc2Zr", "space_group": "R3m", "property": "Bader charges", "method": {"name": "r²SCAN, with Bader's analysis of an all-electron density by linearised augmented plane waves (LAPW), on the structure that was relaxed by PAW", "program": "The DFT code, after a first analysis in the DFT code", "known_error": "LAPW is used since a first analysis by PAW showed a very flat density between the atoms. There a small change of the density can create, remove or multiply the electrons outside the atoms, and the DFT code warns that even a small error or strain can change an atom's charge by over 1 e. We give no figure for LAPW's own error, and these values are for one functional, one volume and one k-mesh, and for its default basis. A larger basis can still change or remove a faint maximum."}, "notes": ["Sites are numbered by element in the order of the structure's list, and are given only where an element's atoms differ by 0.05 e or more.", "A Bader charge is not an oxidation state: in a salt it's usually smaller, and in an alloy it also counts how the atoms share the space.", "Our own script averages the atoms' charges, and gives any maximum of the density on a bond between two like atoms of a non-metal or metalloid to those atoms.", "Electrons between the atoms, as in an electride, count as an atom's unless the density has a maximum there."], "caution": "The crystal's structure or ground state is in some doubt; see the notes after the results.", "structure": {"cell": {"a": 3.377, "c": 32.599}, "sites": [["La", "3a", 0, 0, 0], ["Sc", "3a", 0, 0, 0.4224], ["Sc", "3a", 0, 0, 0.5754], ["Zr", "3a", 0, 0, 0.1654]], "relaxed_in": "r²SCAN", "starting_structure": "a calculated one from the Alexandria database"}, "values": {"mean_charges_e": {"La": -0.27, "Sc": 0.76, "Zr": -1.17}, "charges_of_unlike_sites_e": {"Sc1": 0.81, "Sc2": 0.7}, "mean_basin_volumes_Å3": {"La": 33.9, "Sc": 19.0, "Zr": 35.1}, "electrons_outside_the_atoms_per_formula_unit": 0.07}, "ground_state": {"method": "r²SCAN", "program": "dft", "energy_above_hull_meV_per_atom": null, "magnetic_order": "ferrimagnetic", "kind_of_order_is_decided_in_this_method": false}, "notes_on_the_results": {"notes": ["The density has maxima away from the nuclei, whose 0.07 electrons per formula unit belong to no atom.", "The cell's one such maximum is faint: on the way to a nearby nucleus the density falls by only 0.011%. The charges of a formula unit's atoms add up to the electrons outside the atoms, and so depend on it too.", "A run by PAW on the same build, with a cutoff of 700 eV, has 0.06 electrons per formula unit outside the atoms, and the same charges within 0.01 e.", "The LAPW run was spin-polarised, and its cell of 4 atoms ended with an absolute magnetisation of 0.65 μB, for the first analysis's 0.62. Its warning lost_moment compares with the moments that it began with.", "The remaining notes are on the crystal's structure and ground state.", "The magnetic order is undecided, since the lowest states are too close to rank with confidence. DFT often gives a metal weak moments that the real one lacks, so this one's may not be real."]}, "run_times": {"this_property": ["r²SCAN single point with Bader charges, 2 runs (4 atoms, 2,000 k-points, spin-polarised): 99 s to 2.1 min each on 16 vCPUs (Intel Xeon).", "r²SCAN all-electron LAPW single point with Bader charges (4 atoms, 2,000 k-points, spin-polarised): 20 min on 4 vCPUs (Intel Xeon).", "r²SCAN single point with Bader charges (4 atoms, 2,000 k-points, spin-polarised, 700 eV cutoff): 4.3 min on 4 vCPUs (Intel Xeon).", "Together these used 2.6 vCPU-hours."]}}